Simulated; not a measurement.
{"formula": "Sr2NF", "space_group": "Fd-3m", "property": "point defect", "of": {"defect": "N on F's site"}, "method": {"name": "DD-RSH-CAM supercell at one k-point, with the atoms held where r²SCAN left them after a search in PBEsol, and corrected for its size", "program": "VASP 6.6.1, with our DFT code for the band gap and the permittivities, and pydefect 0.10.1 for the correction", "known_error": "This sort of defect wasn't checked systematically, but donors' levels deeper than 0.1 eV were 0.4 eV from measured ones on average, and anion vacancies' 0.2 eV."}, "notes": ["Charges from 0 to −2 were calculated, in a supercell of 64 atoms whose images lie 10.6 Å apart. There, at one mean-value k-point, away from Γ, VASP relaxed seven defect structures with PBEsol, and then, with r²SCAN, the best at each charge that the defect held. A relaxation stops, often at its first step in the second functional, once it is predicted to gain under 4 meV more in the first or 8 meV in the second, and that gain is counted. One that runs out of steps may have up to 50 meV left. The size correction (after Kumagai and Oba) uses a static permittivity of 21.", "VASP then ran DD-RSH-CAM on four of the defect's structures and on the perfect cell, with the atoms held. Those are the states that were stable in r²SCAN or might become so, and the hybrid hasn't tested any other charge. The valence-band top is the perfect cell's highest level, moved by r²SCAN's step from its k-point to the true top, and the gap of 3.3 eV is DD-RSH-CAM's by our DFT code. DD-RSH-CAM's share of exact exchange falls from 100% at short range to 23% at long range, which is the inverse of the crystal's electronic permittivity, and is half way between at 0.4 Å.", "Each charge's spin was chosen in PBEsol, at a k-point that splits degenerate levels, so a higher one may be the true one. Only the nearest neighbours are listed, so longer bonds may be left out.", "In our tests on seven alkali halides, DD-RSH-CAM's gap was within 0.45 eV of the measured one in five, and 0.8 and 1.3 eV too wide in the two fluorides. So this gap may be too wide, and levels may lie nearer one edge or both than is given.", "The remaining notes are on the crystal's structure and ground state.", "The gap in r²SCAN is typically 20 to 30% too narrow, by our tests."], "caution": "Some of these results are doubtful; see the notes after them.", "values": {"host_band_gap_eV": 3.3, "stable_charges": [0, -1, -2], "further_charges_may_be_stable": true, "transition_levels": [{"charges": "0/-1", "above_valence_band_eV": 1.36, "below_conduction_band_eV": 1.93}, {"charges": "-1/-2", "above_valence_band_eV": 2.01, "below_conduction_band_eV": 1.29}]}, "structure": {"origin_choice": 2, "cell": {"a": 10.644}, "sites": [["Sr", "32e", 0.2411, 0.2411, 0.2411], ["N", "16c", 0, 0, 0], ["F", "16d", 0.5, 0.5, 0.5]], "relaxed_in": "r²SCAN", "starting_structure": "a calculated one from the Open Quantum Materials Database"}, "ground_state": {"method": "r²SCAN", "program": "our DFT code", "energy_above_hull_meV_per_atom": 0, "magnetic_order": "none"}, "notes_on_the_results": {"notes": ["As the Fermi level rises through the gap, the defect's charge goes from 0 to −1, then −2. (0/−1) lies 1.36 eV above the valence-band top and 1.93 eV below the conduction-band bottom. (−1/−2) lies 2.01 eV above the valence-band top and 1.29 eV below the conduction-band bottom. No positive state was found to be stable in the gap.", "Counting from the valence-band top, the study from r²SCAN's energies, in HSE06's gap of 2.4 eV, has (0/−1) unsettled at 0.24 eV; (−1/−2) at 1.31 eV. That puts (−1/−2) 1.13 eV below HSE06's conduction-band bottom. That study's energy at a charge of −1 isn't plain r²SCAN's, whose self-interaction tends to spread a carrier. The trapped hole's energy is taken from its orbital, as calculated in the same structure without that carrier.", "At a charge of −2, it has 6 Sr at 2.63 Å, where F had 6 Sr at 2.76 Å. At a charge of −1, with one unpaired electron and 81% of the atoms' spin on one N, it has 6 Sr at 2.68 Å, where F had 6 Sr at 2.76 Å. At a charge of 0, with two unpaired electrons and 84% of the atoms' spin on two N, it has 6 Sr at 2.65 to 2.69 Å, where F had 6 Sr at 2.76 Å.", "With self-interaction taken out, the study in r²SCAN traps a hole 1.31 eV from the valence-band top, at a charge of −1. Methods can differ by half an eV or more on such a carrier, even on one structure.", "No run was made at a positive charge, since the search stops where PBEsol shows no level of the defect's own for more holes, so such a state isn't ruled out.", "Another form of this crystal is 2 meV per atom lower, so this one may be unstable to a distortion that this supercell can't hold."]}, "run_times": {"this_property": ["Our DFT code, r²SCAN DFPT permittivity and Born charges with their ground state (16 atoms, 4×4×4 k-mesh, further k-points of its own for the field's response): 20 s on 16 vCPUs (AMD EPYC).", "Our DFT code, RPA@r²SCAN dielectric matrix at one q-point with its ground state (16 atoms, 1 k-point, 1,258 empty bands, 150 eV screening cutoff): 17 s on 16 vCPUs (AMD EPYC).", "Our DFT code, DD-RSH-CAM single point (16 atoms, 3×3×3 k-mesh): 19 s on 16 vCPUs (AMD EPYC).", "Our DFT code, DD-RSH-CAM's screened stand-in single point with band energies (16 atoms, 3×3×3 k-mesh, bands at 2 k-points): 32 s on 16 vCPUs (AMD EPYC).", "Our DFT code, r²SCAN single point (16 atoms, 3×3×3 k-mesh): 6 s on 4 vCPUs (AMD EPYC).", "Our DFT code, HSE06 single point with band energies (16 atoms, 3×3×3 k-mesh, bands at 2 k-points): 37 s on 16 vCPUs (AMD EPYC).", "Our DFT code, r²SCAN single point with band energies (16 atoms, 4×4×4 k-mesh, bands at 4 k-points): 9 s on 4 vCPUs (AMD EPYC).", "Our DFT code, r²SCAN DFPT Γ-point phonons, permittivity and Born charges with their ground state (16 atoms, 4×4×4 k-mesh, further k-points of its own for the field's response): 23 s on 16 vCPUs (AMD EPYC).", "pydefect, finite-size charge corrections, 13 runs: 2 to 9 s each on 4 vCPUs, summing to 51 s.", "Its runs, timed or not, include those on the perfect crystal, and the semilocal search for the defect's structures."]}}